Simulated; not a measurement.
{"formula": "BaWO4", "space_group": "I4_1/a", "property": "the elastic constants, and the bulk, shear and Young's moduli", "method": {"name": "small strains, starting from the crystal as relaxed in r²SCAN", "program": "VASP 6.6.1", "run_in": "r²SCAN", "as_run": ["VASP strained the relaxed crystal, in r²SCAN."], "in_general": "The cell is strained slightly along each independent direction, its atoms are relaxed, and the elastic constants are read from the stresses, in the ground state's own method and magnetic order. The moduli are Hill's means for a dense polycrystal at 0 K. They say how a perfect crystal gives at first, and nothing of when it yields or breaks. Our DFT code, VASP or ABINIT gives the forces and stresses, and our own scripts fit the constants to them. Outside our DFT code they also relax the atoms, and they correct VASP's stress for its cutoff."}, "notes": ["VASP strained the relaxed crystal, in r²SCAN."], "structure": {"origin_choice": 2, "cell": {"a": 5.643, "c": 12.69}, "sites": [["Ba", "4a", 0, 0.25, 0.125], ["W", "4b", 0, 0.25, 0.625], ["O", "16f", 0.1246, 0.0192, 0.7037]], "relaxed_in": "r²SCAN", "starting_structure": "a calculated one from the Materials Project"}, "values": {"bulk_modulus_in_GPa": 64, "shear_modulus_in_GPa": 26, "Young's_modulus_in_GPa": 69}, "notes_on_the_results": {"notes": ["Elastic constants in GPa (atoms relaxed under strains of about 1%, x along a and y in the plane of a and b): C₁₁ = 99.1, C₁₂ = 57.8, C₁₃ = 44.5, C₃₃ = 85.6, C₄₄ = 28.5, C₆₆ = 36.0, C₁₆ = −11.3.", "A polycrystal, by Hill's mean: bulk modulus 63.6 GPa, shear modulus 26.2 GPa, Young's modulus 69.1 GPa, Poisson's ratio 0.32."]}, "run_times": {"this_calculation": ["The learned potential PET-OMat, finite-difference Hessian to precondition DFT's relaxation, 5 runs (12 atoms): 10 to 15 s each on 4 vCPUs, summing to 69 s.", "VASP, r²SCAN relaxation in a fixed cell for the elastic constants, 5 runs (12 atoms, 5×5×5 k-mesh): from 3.5 min (3 steps) to 19 min (9 steps) on 16 vCPUs, summing to 55 min.", "Together these used 15 vCPU-hours."]}}